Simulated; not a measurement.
{"material": "amorphous SiO₂/largely crystalline HfO₂ with an oxide layer of 50% Nb and 50% Sc, at 10.9×10¹⁴ cations/cm²", "family": "thinner and thicker dipole layers between amorphous silica and largely crystalline hafnia", "design": {"dopant": "Nb", "codopant": "Sc", "share": 50, "cations": 12}, "added_cations_1e14_per_cm2": {"Nb": 5.44, "Sc": 5.44}, "method": "Learned potentials made this structure. NEP89 quenched the two films, and PET-MAD relaxed them, and then, with every mass set to 25 u, melted the middle of the stack at 5000 K, held it at 3200 K for 4.5 ps, cooled it to 1400 K in 9 ps and then to 100 K, and relaxed it. r²SCAN at 500 eV (PAW, Γ point, dipole correction) then relaxed it for up to 12 steps, towards 0.12 eV/Å. Atoms tagged 0 stayed where the potentials put them, and those tagged 2 moved as one body. The undoped stacks' and crystalline oxides' values were calculated beforehand in the DFT code, with the same PAW files. A threshold shift is the vacuum step of a blank, which is the same stack with a layer of HfO₂, less this stack's. The blank's layer has as many cations as this one. What HSE06 adds to the blank is taken from a blank with eight. No cell was tested for whether bonds still join the silica to the hafnia.", "check_against_measurements": "At this dose the method failed its check. With La, Al and Y, mean shifts from the blank were 0.37 V off, where predicting no shift gives 0.29, though the three came out in the measured order. From the stack with no layer, which wasn't the check's zero, they were 0.20 V off. The measured values were interpolated or scaled from other doses, and the other elements and quantities are unchecked at this one. No measured shift was compared for Nb. Measured with Sc alone, in other stacks: −0.05 V for a whole film of its oxide, with fixed charge taken out (Adachi et al., ECS Transactions 11(4), 157, 2007).", "limits": "There is no silicon channel, gate metal or fixed charge, and the layer was put at the interface by hand. The potentials have no explicit long-range electrostatics. PET-MAD's energies favour large dipoles more than r²SCAN's do, so it probably exaggerates differences between layers. The slab's free faces can set its gap. The melt's height is fixed by an assumed volume for each oxide, which the added thickness mostly repeats.", "note": "This is one small glass. Its step scatters from glass to glass by 0.6 to 1.2 V, depending on the layer, so only the mean of many is a prediction. A state's shares are as the DFT code divides it among the atoms, and another division would give other shares.", "zero_of_the_shifts": "The blank only adds HfO₂ to HfO₂, which should shift nothing, yet its vacuum step lies 0.41 ± 0.05 V from that of the stack with no layer, for an unknown cause. So the zero of these shifts is unsure by about that much, and those from the blank were mostly more negative than the measured ones. This layer's mean shift is negative from the blank and positive from the stack with no layer, so the calculation doesn't show which way it moves a threshold.", "threshold_shift_of_all_cells_V": {"mean": -0.199, "standard_error": 0.065, "cells": 128, "mean_from_the_stack_with_no_layer": 0.211}, "r2SCAN": {"vacuum_step_hafnia_less_silica_eV": -1.571, "slab_gap_eV": 3.238, "highest_filled_state_shares": {"O": 0.94, "Si": 0.02, "Hf": 0.0, "Sc": 0.03, "Nb": 0.01}, "lowest_empty_state_shares": {"O": 0.31, "Si": 0.0, "Hf": 0.07, "Sc": 0.01, "Nb": 0.61}, "threshold_shift_V": -0.224, "largest_force_left_eV_per_angstrom": 0.066, "dopants": {"Nb": {"effective_coordination_number": 4.49, "oxygen_bond_angstrom": 1.913, "share_of_its_oxygens_on_Si": 0.29, "share_of_its_oxygens_on_Hf": 0.43}, "Sc": {"effective_coordination_number": 4.66, "oxygen_bond_angstrom": 2.039, "share_of_its_oxygens_on_Si": 0.35, "share_of_its_oxygens_on_Hf": 0.35}}, "Si_O_Si_bridges": 41, "oxygens_on_one_Si": 14, "O_O_bonds": 0}, "structure_from_the_learned_potentials": {"cell_angstrom": [10.5, 10.5, 31.0], "elements": "O O O O O O O O O O Si O O Si O Si O Si Si Si O O Si O Si Si O O O O O O O O O Si Si Si Si O O O O Si Si Si Si O O O O O O Si O Si Si Si O Si Si O O O Si O O O O O O O O O Hf O O Hf O O O O Hf Hf O Hf Hf O O O O O O O Hf Hf Hf O O O Hf O O O O Hf O O O O O Hf Hf O O O O Hf O O O Hf Hf O O Hf Hf O O O Hf O Hf O O Hf Hf O Hf O Hf O O O O Sc Nb O O O O O O Sc O O O O Nb O O O O Sc O O O Sc O O O Sc Nb Nb Nb O O Sc Nb O", "tags": "111111010110011001101100110001111110100000001100101011010100010101000000212212122222111121121111122112211112221212222211212122112222211111212211111111111111111111111111111111111111", "positions_angstrom": [[2.079, 4.874, 11.997], [4.711, 4.508, 12.575], [9.925, 9.987, 11.094], [1.708, 5.981, 14.972], [10.038, 4.894, 11.18], [9.301, 9.842, 17.325], [4.453, 9.65, 6.916], [1.529, 0.613, 9.997], [8.537, 1.467, 6.468], [8.481, 6.996, 10.772], [3.543, 4.444, 11.431], [7.376, 3.233, 5.155], [0.946, 4.693, 7.157], [2.829, 9.149, 13.084], [5.777, 10.41, 10.649], [6.876, 3.673, 9.078], [5.668, 2.308, 6.68], [5.613, 9.106, 11.606], [1.863, 2.158, 10.425], [7.638, 4.477, 6.196], [7.601, 4.618, 10.151], [6.938, 2.119, 9.597], [7.037, 1.801, 5.94], [3.736, 7.984, 8.975], [9.988, 0.815, 17.048], [0.055, 10.352, 9.684], [4.227, 7.091, 6.569], [0.634, 2.072, 6.748], [2.06, 8.692, 7.05], [1.951, 1.204, 14.952], [3.293, 2.883, 10.899], [3.932, 5.556, 10.294], [9.165, 7.458, 13.189], [0.839, 2.585, 11.668], [0.2, 4.135, 13.7], [10.15, 5.696, 7.18], [0.436, 4.995, 15.079], [1.544, 3.213, 7.486], [5.978, 0.838, 9.327], [6.539, 0.26, 5.563], [0.088, 8.867, 8.882], [5.784, 6.479, 8.545], [7.687, 3.846, 7.694], [4.573, 2.698, 7.806], [6.133, 4.798, 13.317], [4.675, 6.862, 9.684], [0.469, 8.68, 7.3], [9.09, 5.178, 6.055], [5.37, 7.692, 10.853], [5.279, 3.87, 8.72], [9.538, 5.816, 15.372], [10.352, 9.984, 6.524], [1.829, 10.361, 12.67], [7.847, 7.314, 12.257], [9.738, 0.863, 8.655], [0.632, 4.164, 12.127], [5.798, 6.813, 6.938], [8.939, 5.56, 10.173], [4.536, 1.378, 8.762], [9.944, 0.983, 7.054], [3.575, 8.362, 7.386], [6.109, 5.227, 14.913], [6.461, 5.6, 6.109], [9.729, 1.432, 15.595], [6.073, 9.755, 6.779], [4.332, 6.942, 16.001], [9.519, 5.755, 8.674], [6.605, 8.215, 6.627], [3.15, 3.108, 7.145], [6.627, 10.364, 8.195], [1.504, 2.949, 9.074], [10.481, 7.232, 6.783], [4.622, 1.449, 24.028], [1.047, 0.303, 17.295], [1.119, 8.17, 25.418], [1.117, 9.424, 23.834], [6.685, 1.994, 18.291], [6.368, 5.585, 24.317], [4.698, 2.732, 20.09], [1.122, 6.698, 24.03], [6.368, 4.21, 25.787], [8.116, 9.426, 23.835], [9.869, 5.587, 24.317], [4.621, 2.918, 25.419], [4.034, 0.88, 16.73], [1.098, 3.81, 21.797], [0.658, 8.831, 18.218], [9.793, 2.762, 22.038], [8.119, 6.701, 24.027], [7.229, 5.245, 17.759], [2.975, 2.837, 21.91], [1.122, 4.172, 23.838], [7.374, 8.084, 19.959], [6.321, 0.034, 22.099], [2.982, 6.609, 20.591], [1.012, 9.146, 21.623], [3.035, 1.638, 20.274], [2.871, 1.77, 25.845], [2.869, 4.211, 25.796], [1.393, 5.136, 20.186], [8.153, 4.028, 21.757], [9.864, 1.772, 25.845], [2.871, 7.022, 25.845], [6.34, 7.947, 22.188], [9.75, 7.99, 21.528], [8.056, 9.229, 21.669], [7.793, 7.502, 16.178], [6.368, 9.462, 25.793], [8.12, 1.454, 24.019], [4.619, 6.7, 24.026], [2.762, 0.105, 21.947], [9.867, 0.336, 24.318], [4.703, 3.969, 21.721], [6.368, 7.019, 25.844], [9.869, 7.022, 25.843], [4.625, 9.425, 23.832], [4.616, 4.173, 23.836], [2.869, 0.336, 24.317], [2.8, 8.075, 21.961], [8.192, 2.771, 20.141], [1.118, 1.448, 24.034], [4.521, 9.374, 21.668], [4.621, 8.17, 25.417], [9.982, 5.277, 22.085], [2.869, 9.463, 25.786], [8.119, 2.92, 25.414], [6.373, 1.459, 20.296], [6.362, 5.326, 22.233], [8.119, 4.178, 23.832], [6.374, 1.769, 25.842], [8.118, 8.17, 25.418], [9.868, 4.213, 25.789], [6.371, 0.333, 24.317], [2.926, 5.359, 22.197], [9.849, 0.018, 22.157], [9.999, 6.324, 20.151], [9.782, 1.348, 20.476], [0.573, 7.969, 16.381], [1.119, 2.921, 25.422], [4.649, 7.866, 20.254], [2.87, 5.583, 24.322], [9.864, 9.463, 25.79], [8.078, 0.139, 20.204], [1.322, 7.698, 19.94], [9.967, 4.62, 18.739], [7.803, 8.567, 17.986], [2.651, 7.177, 16.226], [7.018, 8.721, 12.352], [10.286, 9.577, 14.131], [4.76, 5.454, 20.291], [8.006, 5.63, 20.414], [6.427, 2.808, 21.896], [4.375, 9.364, 12.613], [0.205, 8.701, 12.371], [2.027, 7.875, 12.522], [6.925, 6.038, 12.646], [2.639, 8.782, 17.47], [4.612, 0.237, 20.138], [1.326, 4.3, 18.143], [8.192, 3.625, 16.014], [9.668, 1.826, 18.268], [7.015, 3.445, 13.376], [6.278, 9.6, 17.69], [8.223, 3.39, 18.161], [9.093, 1.684, 13.127], [2.295, 5.893, 17.771], [2.908, 9.033, 14.788], [9.541, 8.049, 15.19], [9.607, 7.558, 18.649], [6.921, 1.019, 15.108], [1.073, 2.265, 20.439], [5.999, 0.757, 16.896], [8.086, 2.267, 14.497], [6.28, 6.732, 20.756], [7.596, 5.577, 16.034], [2.469, 2.942, 18.543], [0.631, 10.202, 19.911], [0.392, 0.916, 13.667], [2.61, 10.495, 16.109], [0.772, 3.997, 16.337]]}, "structure_after_r2SCAN": {"cell_angstrom": [10.5, 10.5, 31.0], "elements": "O O O O O O O O O O Si O O Si O Si O Si Si Si O O Si O Si Si O O O O O O O O O Si Si Si Si O O O O Si Si Si Si O O O O O O Si O Si Si Si O Si Si O O O Si O O O O O O O O O Hf O O Hf O O O O Hf Hf O Hf Hf O O O O O O O Hf Hf Hf O O O Hf O O O O Hf O O O O O Hf Hf O O O O Hf O O O Hf Hf O O Hf Hf O O O Hf O Hf O O Hf Hf O Hf O Hf O O O O Sc Nb O O O O O O Sc O O O O Nb O O O O Sc O O O Sc O O O Sc Nb Nb Nb O O Sc Nb O", "tags": "111111010110011001101100110001111110100000001100101011010100010101000000212212122222111121121111122112211112221212222211212122112222211111212211111111111111111111111111111111111111", "positions_angstrom": [[2.023, 4.909, 11.944], [4.646, 4.621, 12.491], [9.934, 10.037, 11.094], [1.543, 6.142, 14.953], [9.993, 4.922, 11.151], [9.04, 10.011, 17.18], [4.453, 9.65, 6.916], [1.534, 0.619, 9.987], [8.537, 1.467, 6.468], [8.438, 7.039, 10.687], [3.481, 4.485, 11.369], [7.376, 3.233, 5.155], [0.946, 4.693, 7.157], [2.822, 9.224, 13.104], [5.742, 10.417, 10.642], [6.876, 3.673, 9.078], [5.668, 2.308, 6.68], [5.582, 9.124, 11.607], [1.848, 2.163, 10.425], [7.638, 4.477, 6.196], [7.569, 4.638, 10.149], [6.942, 2.119, 9.597], [7.037, 1.801, 5.94], [3.736, 7.984, 8.975], [9.747, 0.978, 16.944], [0.06, 10.36, 9.672], [4.227, 7.091, 6.569], [0.634, 2.072, 6.748], [2.06, 8.692, 7.05], [1.766, 1.312, 14.872], [3.264, 2.901, 10.903], [3.861, 5.569, 10.212], [9.179, 7.519, 13.081], [0.803, 2.612, 11.657], [0.118, 4.239, 13.654], [10.15, 5.696, 7.18], [0.272, 5.151, 15.014], [1.544, 3.213, 7.486], [5.978, 0.838, 9.327], [6.539, 0.26, 5.563], [0.088, 8.867, 8.882], [5.784, 6.479, 8.545], [7.687, 3.846, 7.694], [4.573, 2.698, 7.806], [6.051, 4.917, 13.231], [4.666, 6.867, 9.677], [0.469, 8.68, 7.3], [9.09, 5.178, 6.055], [5.319, 7.693, 10.882], [5.279, 3.87, 8.72], [9.359, 5.95, 15.263], [10.352, 9.984, 6.524], [1.817, 10.414, 12.641], [7.847, 7.38, 12.175], [9.738, 0.863, 8.655], [0.582, 4.202, 12.094], [5.798, 6.813, 6.938], [8.899, 5.582, 10.147], [4.536, 1.378, 8.762], [9.944, 0.983, 7.054], [3.575, 8.362, 7.386], [5.908, 5.366, 14.802], [6.461, 5.6, 6.109], [9.559, 1.588, 15.48], [6.073, 9.755, 6.779], [4.159, 7.038, 16.144], [9.519, 5.755, 8.674], [6.605, 8.215, 6.627], [3.15, 3.108, 7.145], [6.627, 10.364, 8.195], [1.504, 2.949, 9.074], [10.481, 7.232, 6.783], [4.244, 1.708, 23.894], [0.796, 0.473, 17.22], [0.742, 8.429, 25.284], [0.74, 9.683, 23.7], [6.358, 2.197, 18.172], [5.991, 5.844, 24.183], [4.345, 2.969, 19.98], [0.744, 6.958, 23.896], [5.99, 4.47, 25.654], [7.738, 9.685, 23.701], [9.492, 5.846, 24.183], [4.244, 3.177, 25.285], [3.777, 1.082, 16.711], [0.716, 4.032, 21.684], [0.354, 9.011, 18.118], [9.417, 2.999, 21.926], [7.742, 6.96, 23.893], [6.981, 5.418, 17.618], [2.604, 3.097, 21.783], [0.745, 4.432, 23.704], [7.01, 8.317, 19.799], [5.946, 0.287, 21.961], [2.63, 6.85, 20.456], [0.633, 9.372, 21.506], [2.674, 1.876, 20.16], [2.494, 2.03, 25.711], [2.492, 4.471, 25.662], [1.043, 5.352, 20.094], [7.781, 4.263, 21.624], [9.487, 2.031, 25.711], [2.494, 7.281, 25.711], [5.993, 8.195, 22.057], [9.367, 8.231, 21.388], [7.687, 9.464, 21.526], [7.594, 7.649, 15.998], [5.991, 9.721, 25.659], [7.742, 1.713, 23.885], [4.242, 6.96, 23.892], [2.393, 0.358, 21.839], [9.49, 0.595, 24.184], [4.335, 4.223, 21.585], [5.991, 7.279, 25.71], [9.492, 7.281, 25.709], [4.248, 9.684, 23.698], [4.239, 4.432, 23.702], [2.492, 0.595, 24.183], [2.435, 8.327, 21.823], [7.842, 2.994, 20.02], [0.741, 1.708, 23.9], [4.144, 9.624, 21.537], [4.244, 8.429, 25.283], [9.614, 5.518, 21.956], [2.492, 9.722, 25.652], [7.742, 3.179, 25.28], [6.01, 1.702, 20.176], [5.984, 5.589, 22.099], [7.742, 4.437, 23.698], [5.996, 2.028, 25.708], [7.741, 8.43, 25.284], [9.49, 4.473, 25.655], [5.994, 0.592, 24.183], [2.586, 5.624, 22.066], [9.481, 0.256, 22.032], [9.637, 6.531, 20.023], [9.422, 1.57, 20.356], [0.368, 8.126, 16.305], [0.742, 3.181, 25.288], [4.29, 8.115, 20.14], [2.493, 5.843, 24.188], [9.487, 9.722, 25.656], [7.716, 0.373, 20.082], [0.942, 7.904, 19.848], [9.645, 4.796, 18.649], [7.501, 8.726, 17.798], [2.475, 7.336, 16.234], [7.016, 8.776, 12.31], [10.195, 9.68, 14.037], [4.413, 5.694, 20.137], [7.638, 5.862, 20.287], [6.067, 3.063, 21.774], [4.381, 9.41, 12.654], [0.239, 8.736, 12.337], [2.055, 7.926, 12.556], [6.926, 6.124, 12.608], [2.376, 8.951, 17.461], [4.24, 0.468, 20.005], [1.021, 4.482, 18.101], [7.992, 3.767, 15.897], [9.352, 1.988, 18.145], [6.927, 3.572, 13.274], [6.02, 9.806, 17.473], [7.914, 3.555, 18.03], [8.979, 1.793, 13.002], [2.002, 6.085, 17.773], [2.828, 9.162, 14.806], [9.372, 8.182, 15.079], [9.276, 7.745, 18.505], [6.75, 1.162, 14.96], [0.701, 2.506, 20.321], [5.757, 0.983, 16.725], [7.964, 2.374, 14.375], [5.919, 6.981, 20.62], [7.401, 5.718, 15.908], [2.165, 3.111, 18.451], [0.269, 10.417, 19.798], [0.274, 0.997, 13.52], [2.399, 10.645, 16.075], [0.549, 4.169, 16.291]]}, "run_times": ["melt and quench of 2 cells with the learned potential PET-MAD, 64 runs (180 atoms): 2,268 to 5,567 s each on 4 vCPUs (AMD EPYC, Intel Xeon).", "r²SCAN relaxation, 128 runs (180 atoms): 93 to 1,139 s each on 16 vCPUs (AMD EPYC, Intel Xeon).", "HSE06 single point, 4 runs (180 atoms): 490 to 1,133 s each on 16 vCPUs (AMD EPYC, Intel Xeon)."]}